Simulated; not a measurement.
{"formula": "Na2SrNpTe4", "space_group": "P2/m", "property": "Bader charges", "method": {"name": "r²SCAN+rVV10, with Bader's analysis of the density", "program": "our DFT code", "known_error": "In our tests on over 100 crystals, our DFT code's and VASP's mean charges of an element differed by 0.01 e in the median, and by about 0.3 e at most, in perchlorates, where our DFT code's match a calculation with all the electrons."}, "notes": ["A Bader charge is not an oxidation state: in a salt it's usually smaller, and in an alloy it also counts how the atoms share the space.", "Our own script averages the atoms' charges, and gives any maximum of the density on a bond between two like atoms of a non-metal or metalloid to those atoms.", "The values leave out spin–orbit coupling.", "The remaining notes are on the crystal's structure and ground state.", "A partly filled 5f shell has several states in r²SCAN, and a calculation can end in one that is up to 0.1 eV per atom above the lowest, with another gap and another ranking of the magnetic orders.", "The ground state's moments on neptunium are the spins alone, without the orbital moments that spin–orbit coupling brings. The real moments on neptunium, and their order, may be quite different, or they may vanish.", "With spin–orbit coupling a gap in r²SCAN+rVV10 is usually too narrow, so it needn't be nearer the real one than the gap without.", "r²SCAN+rVV10 can choose the wrong magnetic order, or give one to a crystal that really has none."], "caution": "The crystal's structure or ground state is in some doubt; see the notes after the results.", "values": {"mean_charges_e": {"Na": 0.86, "Sr": 1.45, "Np": 1.74, "Te": -1.23}, "mean_basin_volumes_Å3": {"Na": 10.4, "Sr": 19.9, "Np": 22.8, "Te": 50.5}}, "structure": {"cell": {"a": 7.744, "b": 4.528, "c": 8.013, "beta": 109.05}, "sites": [["Na", "1a", 0, 0, 0], ["Na", "1f", 0, 0.5, 0.5], ["Sr", "1e", 0.5, 0.5, 0], ["Np", "1g", 0.5, 0, 0.5], ["Te", "2m", 0.2573, 0, 0.731], ["Te", "2n", 0.2623, 0.5, 0.2692]], "relaxed_in": "r²SCAN+rVV10", "starting_structure": "a calculated one from the Alexandria database"}, "ground_state": {"method": "r²SCAN+rVV10", "program": "our DFT code", "energy_above_hull_meV_per_atom": 49, "magnetic_order": "antiferromagnetic"}, "notes_on_the_results": {"notes": ["The remaining notes are on the crystal's structure and ground state.", "In r²SCAN+rVV10, a gap as narrow as this crystal's is often half the real one, or less."]}, "run_times": {"this_property": ["Our DFT code, r²SCAN+rVV10 single point with Bader charges (16 atoms, 72 k-points, spin-polarised): 2.8 min on 16 vCPUs (Intel Xeon)."]}}